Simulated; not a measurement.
{"title": "A matched pair for the selective deposition of Ru: Ru(tmm)(CO)₃, with acetone as the inhibitor, on TiN(100) and on SiO₂", "precursor": "Ru(tmm)(CO)₃ [tricarbonyl(trimethylenemethane)ruthenium]", "inhibitor": "acetone", "series": ["Selective deposition: Ru(tmm)(CO)₃ [tricarbonyl(trimethylenemethane)ruthenium], after each inhibitor, on two surfaces. The first is bare TiN(100), and the second is amorphous SiO₂ with 4.1 OH per nm²"], "method": "Plane-wave PAW DFT, on periodic slabs. Learned potentials quenched any glass and proposed the poses and paths, and r²SCAN+rVV10 refined the lowest, so it gives the structures, bond lengths and charges. The other functionals' energies are single points on those structures, with hybrids only where the slab has a gap. A lower pose or path may exist, and only a few sorts of first reaction were searched. On a layer those were up to three sorts at what is left of the surface, and one attack on the inhibitor.", "known_errors": "Such calculations failed our test of whether they predict a measured selectivity. A kinetic rule, which we fixed beforehand, turned their energies into a call of growth on one surface, on the other, or with no selectivity. It was right for 22 of 50 published cases (44%), where always saying “no selectivity” is right for 25. Of the 25 selective cases it got 6 and had 3 backwards, and it called 9 of the other 25 selective. Where all the functionals agreed it was right for 19 of 38. On 24 further cases it got 11, as does that same guess. This tests the slabs, the energies and that rule together, and says nothing of any one energy's accuracy. The simpler comparisons of rates that are given here weren't tested themselves, and neither they nor the methods' agreement should be read as a forecast of whether or where a film grows. Each surface is one small, ideal patch, which is taken to stay as it is. A rate is that of the most reactive site that was found, however scarce, so a face with few such sites can seem as reactive as one with many. Steps, grain boundaries, dirt, later reactions, the precursor's decomposition in the gas and the growth of nuclei are left out, so a ratio of first steps' rates isn't a film's selectivity. This method's transition states missed our check against measurements: r²SCAN+rVV10 put 18 of 19, mostly of small molecules on silicon and metals, lower against the gas than experiments do, and was off by 0.38 eV on average (76% of their mean size, or 3.7 decades in a rate at 250 °C), and rev-vdW-DF2 by 0.30 eV (59%). A second check judged r²SCAN+rVV10's mean errors by pass marks that we fixed beforehand. Its measurements are mostly of small molecules, and its desorptions mostly of weakly bound ones, near 200 K. The 55 free-energy barriers to desorption from metals were 22% off, mostly too high, which passes, but is no better than guessing one value for all (rev-vdW-DF2 was 30% off, mostly too low, and misses). Without Au and Ag r²SCAN+rVV10's error is 32%, which would miss. The 31 on bare oxides and graphite were 18% off, which passes (rev-vdW-DF2 was 29% off, and misses). The 20 prefactors of desorption were 1.5 decades off, mostly too high, which only just passes, but is no better than guessing one value for all. The 16 free-energy barriers to a first reaction on metals were 26% off, mostly too low, which misses (rev-vdW-DF2 was 26% off, mostly too low, and misses). The 14 free-energy barriers to a layer's decomposition on metals were 51% off, mostly too high, which misses, and is no better than guessing one value for all (rev-vdW-DF2 was 50% off, and misses). The worst was four times too high, in a perfect layer that left its fragments no free site, and 3 more layers gave no value. The 10 chances that a precursor reacts at a collision were 4.2 decades off, too high in 8, which misses, and is no better than guessing one value for all (rev-vdW-DF2 was 4.0 decades off, too high in 8, and misses). About half of those references are our estimates from the dose that saturates a face, whereas the calculation is for its best site. The 12 chances that H₂ or CH₄ reacts at a collision with a metal were 1.6 decades off, too high in 12, which passes (rev-vdW-DF2 was 1.0 decades off, too high in 10, and passes). The 43 full layers' densities were 27% off, which misses. On metals the outcome was right for 42 of 43 molecules that react on heating, and 18 of 27 that leave whole, which misses. Another 5 of its slowest cases hadn't ended. No rate was checked for a precursor of Mo, Ru or Hf, on a native oxide, or for any precursor on a layer. The SiO₂ slab isn't in its lowest form. The values here count from the slab as it was prepared, unless they say otherwise.", "definitions": "Energies are electronic ones, in eV, with no zero-point term. A binding energy, a top and a reaction energy count from the surface and the molecule apart, and are negative where they lie lower. A reaction's top is its highest saddle, or what stands in for one, and its products may lie higher still. Its barrier is that top above the whole molecule's bound state, as it's given. No barrier was searched between that state and the gas or a path's start, so the desorption barrier is taken as the binding's size. A reaction's values are those of the site where its path was followed, and its product may lie lower at another. A table of the fastest reaction's rates takes each method's own fastest at each temperature. But on a layer each reaction's way in from the gas was followed too, and gives the top where it's the harder step. A star marks what is bound to the surface, and ·H a molecule or ligand that has taken up a hydrogen.", "rates": {"about": "Rates are by transition-state theory, from each named method's energies on r²SCAN+rVV10's structures, with a value for each temperature. The spread is the range of the methods' logarithms. rev-vdW-DF2 and optB88-vdW are close kin, so their agreement shows little. Gases are ideal, with their translation, rigid rotation, symmetry number and spin. Calculated vibrations are r²SCAN+rVV10's harmonic ones, of the whole molecule and of the surface's light atoms that it engages. A small imaginary one counts as real, and any under 50 cm⁻¹ is raised to that. Estimated vibrations come from a rule of ours, which turns a gas's rigid motions into soft vibrations and is fitted to calculated ones, so their prefactors are only typical ones. On 919 calculated states, most of them outside that fit, it misses the free energy's thermal part by 12% on average (about 13-fold in a rate at 280 °C), and by far more with bulky ligands, so it's shifted to match a like calculated state where there is one. For a bulky precursor that is bonded or reacting on an insulator's layer, that shift instead comes from fits of ours to how tightly its structure is held, made on about 4,000 calculated states. With each face left out in turn, they miss those states' thermal part by 5% on average (about threefold in a rate at 250 °C). They're less sure in the most crowded states, and at a top that is no saddle. On a conductor's layer the same fits are used, and are less sure, since they were made on insulators. They're corrected there by half of their mean miss on the clean face, for that precursor or else for others. Every site is taken to cover 0.2 nm², to match the calculated one, to ignore its neighbours and to trap each molecule that strikes it while it's empty. Desorption follows from that by detailed balance. “At once” marks a constant over kT/h, about 10¹³ s⁻¹, where this theory fails and no spread is given. A reaction's rate is how fast an unreacted site is converted for good, if that were its only reaction. A product can fall back until its by-product leaves, or until a further step uses it up, which is assumed to take a second. Only the time that a site spends unreacted is counted, so a rate can exceed that step's. An H atom that splits off an arriving molecule on a metal is assumed not to return. The rate includes the wait for a molecule, so it can't exceed the collisions, and methods that all reach that limit may still differ on the barrier. Tunnelling, other conformers and a weakly bound molecule's free gliding are left out, so the spread isn't the whole error. These are single steps on an ideal face, and not rates of growth.", "celsius": [150, 250, 350], "pressures_Pa": {"precursor": 10, "inhibitor": 100}}, "surfaces": {"TiN(100)": {"is": "bare TiN(100)", "work_function_eV": {"r²SCAN+rVV10": 2.79}}, "SiO₂": {"is": "amorphous SiO₂ with 4.1 OH per nm²", "note": "This is one patch of 1.5 nm² of one glass, whose sites differ from each other and from other patches'. It has strained small rings, and hollows about 5 Å deep.", "its_form_here": "These are the values of another form of the surface, 0.02 eV below the prepared one in r²SCAN+rVV10, to which it relaxed once a molecule was taken off.", "slab's_band_edges_from_the_vacuum_eV": {"r²SCAN+rVV10": {"highest_filled": -7.92, "lowest_empty": -1.73}, "HSE06-D3(BJ)": {"highest_filled": -8.86, "lowest_empty": -1.55}}}}, "precursor_on_the_clean_surfaces": {"TiN(100)": {"cell": "1.16 nm², 104 atoms before the gas, 3×3 k-points and 540 eV", "whole_molecule": {"held_by": "2 bonds between its C and the face's Ti and 3 bonds between its O and the face's Ti", "shortest_distances_Å": {"its C to the face's Ti": 2.13, "its O to the face's Ti": 2.13}, "its_most_stretched_bond": "C–O, by 8%", "bader_charge_of_the_bound_molecule_e": -1.15, "binding_energy_eV": {"r²SCAN+rVV10": -1.53, "rev-vdW-DF2": -1.04, "optB88-vdW": -1.26, "spread": "0.49 eV (32%)"}, "vibrations": "calculated", "desorption": {"log10_prefactor_per_second_at_250_C": 19.3, "log10_rate_constant_per_second": {"r²SCAN+rVV10": [1.7, 5.1, 7.4], "rev-vdW-DF2": [7.6, 9.9, 11.4], "optB88-vdW": [5.0, 7.8, 9.6], "spread": [5.9, 4.8, 4.0]}}}, "fastest_reaction_by_r²SCAN+rVV10_at_250_C": {"equation": "Ru(tmm)(CO)₃ → Ru(tmm)(CO)₂* + CO*", "doubts": ["Some of these results are doubtful; see the notes after them."], "sort": "scission of its Ru–CO bond", "lengths_at_its_top_Å": {"Ru–C, parting": 2.74}, "bader_charge_of_the_gas's_atoms_at_its_end_e": -1.15, "reaction_energy_eV": {"r²SCAN+rVV10": -1.75, "rev-vdW-DF2": -1.32, "optB88-vdW": -1.57, "spread": "0.43 eV (25%)"}, "vibrations": "calculated", "log10_prefactor_per_second_at_250_C": 13.1, "notes_on_the_results": {"doubts": ["By r²SCAN+rVV10 at 250 °C its product mostly falls back, so its rate rests on the assumed further step, and would be higher if that is quicker, as when its parts move apart on the metal or one of them desorbs.", "Its reaction energy is that of a lower form of the product, to which no way was calculated."]}}, "other_reactions": [{"equation": "Ru(tmm)(CO)₃ → RuC₇H₆O₃*, with new covalent bonds", "r²SCAN+rVV10": {"reaction_energy_eV": -1.32}, "notes_on_the_results": {"doubts": ["At 250 °C its product mostly falls back."]}}, {"equation": "Ru(tmm)(CO)₃ → C₇H₅O₃Ru* + H*, by C–H scission, with the H going to the face's N", "r²SCAN+rVV10": {"reaction_energy_eV": 0.11}, "notes_on_the_results": {"doubts": ["At 250 °C its product mostly falls back."]}}]}, "SiO₂": {"cell": "1.45 nm², 101 atoms before the gas, 1×1 k-points and 540 eV", "whole_molecule": {"held_by": "1 hydrogen bond between its O and the face's H", "shortest_distances_Å": {"its O to the face's H": 2.04}, "bader_charge_of_the_bound_molecule_e": 0.04, "binding_energy_eV": {"r²SCAN+rVV10": -0.86, "rev-vdW-DF2": -0.73, "optB88-vdW": -1.06, "HSE06-D3(BJ)": -0.93, "ωB97M-V": -0.89, "spread": "0.33 eV (38%)"}, "vibrations": "calculated", "desorption": {"log10_prefactor_per_second_at_250_C": 17.6, "log10_rate_constant_per_second": {"r²SCAN+rVV10": [8.8, 10.5, 11.6], "rev-vdW-DF2": [10.3, 11.7, 12.7], "optB88-vdW": [6.3, 8.5, 9.9], "HSE06-D3(BJ)": [7.9, 9.8, 11.0], "ωB97M-V": [8.4, 10.2, 11.4], "spread": [4.0, 3.2, 2.8]}}}, "fastest_reaction_by_r²SCAN+rVV10_at_250_C": {"equation": "O–H* + Ru(tmm)(CO)₃ → O–Ru(CO)₃(tmm·H)*", "doubts": ["Some of these results are doubtful; see the notes after them."], "sort": "addition of the face's O–H to its tmm ligand and its Ru", "lengths_at_its_top_Å": {"O–H, parting": 1.51, "H–C, forming": 1.3, "Ru–O, forming": 3.41}, "bader_charge_of_the_gas's_atoms_at_its_end_e": 0.73, "reaction_energy_eV": {"r²SCAN+rVV10": -1.23, "rev-vdW-DF2": -1.05, "optB88-vdW": -1.39, "HSE06-D3(BJ)": -1.19, "ωB97M-V": -1.33, "spread": "0.34 eV (28%)"}, "vibrations": "calculated", "log10_prefactor_per_second_at_250_C": 12.0, "notes_on_the_results": {"doubts": ["By r²SCAN+rVV10 at 250 °C its product mostly falls back, so its rate rests on the assumed further step, and would be higher if that is quicker.", "Its reaction energy is that of a lower form of the product, to which no way was calculated."]}}, "other_reactions": [{"equation": "Ru(tmm)(CO)₃ → Ru(tmm)(CO)₂* + CO", "doubts": ["Some of these results are doubtful; see the notes after them."], "r²SCAN+rVV10": {"reaction_energy_with_the_by_product_in_the_gas_eV": 0.93}, "notes_on_the_results": {"doubts": ["Its saddle is very loose, or another motion's."]}}]}}, "inhibitor_on_the_clean_surfaces": {"TiN(100)": {"cell": "1.16 nm², 104 atoms before the gas, 3×3 k-points and 540 eV", "whole_molecule": {"held_by": "1 bond between its O and the face's Ti and 1 bond between its C and the face's Ti", "shortest_distances_Å": {"its O to the face's Ti": 1.82, "its C to the face's Ti": 2.26}, "its_most_stretched_bond": "C–O, by 20%", "bader_charge_of_the_bound_molecule_e": -1.01, "binding_energy_eV": {"r²SCAN+rVV10": -1.33, "rev-vdW-DF2": -0.96, "optB88-vdW": -1.15, "spread": "0.37 eV (28%)"}, "vibrations": "calculated", "desorption": {"log10_rate_constant_per_second": {"r²SCAN+rVV10": [3.7, 6.6, 8.6], "rev-vdW-DF2": [8.0, 10.1, 11.5], "optB88-vdW": [5.8, 8.3, 10.0], "spread": [4.3, 3.5, 2.9]}}}, "fastest_reaction_by_r²SCAN+rVV10_at_250_C": {"equation": "acetone → C₃H₅O* + H*, by C–H scission, on the face's metal atoms", "doubts": ["Some of these results are doubtful; see the notes after them."], "sort": "scission of one of its C–H bonds on the face's metal atoms", "lengths_at_its_top_Å": {"C–H, parting": 1.62}, "bader_charge_of_the_gas's_atoms_at_its_end_e": -1.16, "reaction_energy_eV": {"r²SCAN+rVV10": -1.25, "rev-vdW-DF2": -0.84, "optB88-vdW": -1.05, "spread": "0.41 eV (33%)"}, "vibrations": "calculated", "log10_prefactor_per_second_at_250_C": 14.2, "notes_on_the_results": {"doubts": ["By r²SCAN+rVV10 at 250 °C its H could return within a second, so its rate holds only if that H is carried off."]}}, "other_reactions": [{"equation": "acetone → C₃H₆O*, with new covalent bonds", "r²SCAN+rVV10": {"reaction_energy_eV": -0.85}, "notes_on_the_results": {"doubts": ["At 250 °C its product mostly falls back."]}}, {"equation": "acetone → C₃H₅O* + H*, by C–H scission, with the H going to the face's N", "doubts": ["Some of these results are doubtful; see the notes after them."], "r²SCAN+rVV10": {"reaction_energy_eV": -0.81}, "notes_on_the_results": {"doubts": ["At 250 °C its product mostly falls back.", "Its reaction energy is that of a lower form of the product, to which no way was calculated."]}}]}, "SiO₂": {"cell": "1.45 nm², 101 atoms before the gas, 1×1 k-points and 540 eV", "whole_molecule": {"held_by": "2 hydrogen bonds between its O and the face's H", "shortest_distances_Å": {"its O to the face's H": 1.71}, "bader_charge_of_the_bound_molecule_e": 0.07, "binding_energy_eV": {"r²SCAN+rVV10": -1.16, "rev-vdW-DF2": -1.14, "optB88-vdW": -1.3, "HSE06-D3(BJ)": -1.2, "ωB97M-V": -1.14, "spread": "0.16 eV (14%)"}, "vibrations": "calculated", "desorption": {"log10_prefactor_per_second_at_250_C": 17.5, "log10_rate_constant_per_second": {"r²SCAN+rVV10": [4.9, 7.3, 8.9], "rev-vdW-DF2": [5.2, 7.6, 9.1], "optB88-vdW": [3.3, 6.0, 7.9], "HSE06-D3(BJ)": [4.4, 6.9, 8.6], "ωB97M-V": [5.1, 7.5, 9.1], "spread": [1.9, 1.6, 1.2]}}}, "fastest_reaction_by_r²SCAN+rVV10_at_250_C": {"equation": "O–H* + acetone → O–(acetone·H)*", "doubts": ["Some of these results are doubtful; see the notes after them."], "sort": "addition of the face's O–H across its C=O bond", "lengths_at_its_top_Å": {"O–H, parting": 1.42, "H–O, forming": 1.07, "C–O, forming": 2.08}, "bader_charge_of_the_gas's_atoms_at_its_end_e": 0.0, "reaction_energy_eV": {"r²SCAN+rVV10": -0.64, "rev-vdW-DF2": -0.5, "optB88-vdW": -0.57, "HSE06-D3(BJ)": -0.58, "ωB97M-V": -0.62, "spread": "0.14 eV (22%)"}, "vibrations": "calculated", "log10_prefactor_per_second_at_250_C": 11.7, "notes_on_the_results": {"doubts": ["By r²SCAN+rVV10 at 250 °C its product mostly falls back, so its rate rests on the assumed further step, and would be higher if that is quicker.", "Its reaction energy is that of a lower form of the product, to which no way was calculated."]}}, "other_reactions": [{"equation": "acetone → C₃H₆O*, with new covalent bonds", "r²SCAN+rVV10": {"reaction_energy_eV": -1.3}}]}}, "inhibitor_layers": {"TiN(100)": {"form": "a layer of C₃H₅O from acetone, held by O–Ti and C–Ti bonds (acetone → C₃H₅O* + ½ H₂)", "molecules_in_the_cell": 6, "molecules_per_nm2": 3.4, "height_Å": 4.1, "bonds_to_the_face": {"C–Ti": {"for_each_molecule": 1.0, "mean_Å": 2.54}, "O–Ti": {"for_each_molecule": 1.0, "mean_Å": 1.97}}, "share_of_the_face_hidden_from_above": 0.78, "widest_opening_from_above_Å": 1.4, "widest_opening_with_one_missing_Å": 4.0, "energy_of_adding_the_first_eV": {"r²SCAN+rVV10": -1.38, "rev-vdW-DF2": -1.12, "optB88-vdW": -1.26, "spread": "0.26 eV (19%)"}}, "SiO₂": {"no_layer": "No layer was built, since by r²SCAN+rVV10 the whole molecule leaves within a second even at 100 °C, and no reaction that was found would leave a lasting product within an hour at 1 kPa and up to 400 °C."}}, "precursor_on_a_full_layer": {"TiN(100)": {"cell": "1.78 nm², with 214 atoms in the slab and its layer, 2×2 k-points and a cutoff of 540 eV", "not_searched": ["The clean face's reaction Ru(tmm)(CO)₃ → C₇H₅O₃Ru* + H*, by C–H scission, with the H going to the face's N wasn't searched here.", "The clean face's reaction Ru(tmm)(CO)₃ → RuC₇H₆O₃*, with new covalent bonds wasn't searched here."], "whole_molecule": {"held_by": "bonding of its O to the face's Ti", "shortest_distances_Å": {"its O to the face's Ti": 2.3}, "height_of_its_Ru_above_the_undisturbed_layer's_highest_heavy_atom_Å": 1.7, "bader_charge_of_the_bound_molecule_e": -0.04, "binding_energy_eV": {"r²SCAN+rVV10": -0.59, "rev-vdW-DF2": -0.4, "optB88-vdW": -0.67, "spread": "0.27 eV (46%)"}, "vibrations": "estimated", "desorption": {"log10_prefactor_per_second_at_250_C": 17.7, "log10_rate_constant_per_second": {"r²SCAN+rVV10": [11.6, 12.8, "at once"], "rev-vdW-DF2": ["at once", "at once", "at once"], "optB88-vdW": [10.6, 12.0, 12.9]}}}}}, "precursor_on_a_layer_with_one_molecule_missing": {"TiN(100)": {"cell": "1.78 nm², with 205 atoms in the slab and its layer, 2×2 k-points and a cutoff of 540 eV", "not_searched": ["The clean face's reaction Ru(tmm)(CO)₃ → C₇H₅O₃Ru* + H*, by C–H scission, with the H going to the face's N wasn't searched here.", "The clean face's reaction Ru(tmm)(CO)₃ → RuC₇H₆O₃*, with new covalent bonds wasn't searched here.", "The products of scission of its Ru–CO bond didn't keep their bonds as DFT relaxed them."], "whole_molecule": {"held_by": "bonding of its O to the face's Ti", "shortest_distances_Å": {"its O to the face's Ti": 2.44}, "height_of_its_Ru_above_the_undisturbed_layer's_highest_heavy_atom_Å": 1.2, "bader_charge_of_the_bound_molecule_e": -0.06, "binding_energy_eV": {"r²SCAN+rVV10": -0.9, "rev-vdW-DF2": -0.67, "optB88-vdW": -0.95, "spread": "0.28 eV (31%)"}, "vibrations": "estimated", "desorption": {"log10_prefactor_per_second_at_250_C": 17.6, "log10_rate_constant_per_second": {"r²SCAN+rVV10": [7.8, 9.7, 10.9], "rev-vdW-DF2": [10.5, 11.9, 12.8], "optB88-vdW": [7.2, 9.2, 10.6], "spread": [3.3, 2.7, 2.2]}}}, "fastest_reaction_by_r²SCAN+rVV10_at_250_C": {"equation": "[C₃H₅O]* + Ru(tmm)(CO)₃ → [C₃H₅O]Ru(tmm)(CO)₂* + CO, where the inhibitor's group is in square brackets", "sort": "an attack at a lone pair of the inhibitor's O", "lengths_at_its_top_Å": {"Ru–C, parting": 2.7, "Ru–O, forming": 3.09}, "reaction_energy_with_the_by_product_in_the_gas_eV": {"r²SCAN+rVV10": 0.45, "rev-vdW-DF2": 0.62, "optB88-vdW": 0.33, "spread": "0.29 eV (64%)"}, "desorption_barrier_of_the_by_product_eV": {"r²SCAN+rVV10": 0.33, "rev-vdW-DF2": 0.27, "optB88-vdW": 0.32, "spread": "0.06 eV (18%)"}, "vibrations": "estimated", "log10_prefactor_per_second_at_250_C": 12.1}}}, "comparison": {"about": "These are calculated steps on ideal slabs, and no forecast of whether or where a film grows, even where the methods agree. A rule that we built on such steps called 22 of 50 published cases of selective deposition rightly (44%), where always saying “no selectivity” gets 25. What follows comes from the same states as the rates above. The precursor's uptake is how often an empty site gains it for at least a second. Where the bound molecule stays that long, every collision is assumed to count, less any that a calculated saddle before that state turns back. Otherwise it's the collisions times the chance of its likeliest reaction that leaves its central atom there. It has a range where a product can fall back or carry that atom off, or where the whole molecule, if it ignored its neighbours, would fill most sites but leaves within a second, as the further step that uses that state up takes a second or no time. Where r²SCAN+rVV10 has a by-product leave within that second, its calculated exit is the further step, and gives no range. By our own criterion the inhibitor stays where a lone molecule takes the layer's form within 100 s at 100 Pa, and then can't return to the gas within a second. A form that loses an H to a metal, or an acidic one to a bare metallic nitride's N or a metal's adsorbed O (whose hop to the metal is assumed), stays instead unless it's over 0.2 eV uphill in free energy, with that H adsorbed or gone as H₂ at 0.1 Pa, and always where we lack the H's energy. The layer is then taken to be complete, unless heat removes one of its molecules, or takes one over the top of a scission on a metal (other than a β hydrogen's), within a second, which may only thin it, and the precursor then has no rate. Nor has it where a form that wouldn't last crosses such a top, or loses one of two fragments other than H, sooner than it returns to the gas. Otherwise, where no form stays the surface is taken to be clean, though a few molecules may still break there, and where only another form does, whose layer wasn't calculated, the precursor has no rate. A layer is full by our own cut-off on what a further molecule gains, and a missing molecule's site is as it was before the inhibitor came. Further bonds, cross-links and reactions of a molecule's leftover ligands are left out, and only a few sorts of loss were searched. A form that has given off a by-product is assumed not to return, though on a hydroxylated oxide it might, by taking a neighbouring OH's proton.", "the_inhibitor's_fate": {"TiN(100)": {"note": "These leave out its decomposition, which has no calculated rate.", "r²SCAN+rVV10": ["stays unless it decomposes", "stays unless it decomposes", "stays unless it decomposes"], "rev-vdW-DF2": ["stays unless it decomposes", "stays unless it decomposes", "stays unless it decomposes"], "optB88-vdW": ["stays unless it decomposes", "stays unless it decomposes", "stays unless it decomposes"]}, "SiO₂": {"r²SCAN+rVV10": ["reacts too slowly to stay", "reacts too slowly to stay", "reacts too slowly to stay"], "rev-vdW-DF2": ["reacts too slowly to stay", "reacts too slowly to stay", "reacts too slowly to stay"], "optB88-vdW": ["reacts too slowly to stay", "reacts too slowly to stay", "reacts too slowly to stay"], "HSE06-D3(BJ)": ["reacts too slowly to stay", "reacts too slowly to stay", "reacts too slowly to stay"], "ωB97M-V": ["reacts too slowly to stay", "reacts too slowly to stay", "reacts too slowly to stay"]}}, "log10_of_the_precursor's_uptake_on_TiN(100)_over_that_on_SiO₂": {"without the inhibitor": {"r²SCAN+rVV10": [7.6, "6.8 to 8.0", "3.2 to 9.5"], "rev-vdW-DF2": ["5.3 to 7.1", "2.6 to 7.3", "0.3 to 8.0"], "optB88-vdW": [4.2, "1.8 to 5.7", "-0.4 to 6.8"], "spread": [3.4, 5.0, 3.6]}}, "at_250_C": {"the inhibitor": "By r²SCAN+rVV10, on TiN(100) the inhibitor stays unless it decomposes, and on SiO₂ it reacts too slowly to stay. On TiN(100) the layer's form lasts only if the H that it loses is carried off. On TiN(100) one more molecule would still lower the free energy, by about 0.2 eV, so a real layer may be denser, and may block better. On TiN(100) no rate is given for the layer's loss by heat or H₂.", "without the inhibitor": "By r²SCAN+rVV10, on TiN(100) the precursor is taken up by reacting (Ru(tmm)(CO)₃ → Ru(tmm)(CO)₂* + CO*), at about 10^3 s⁻¹, or at about 10^4 s⁻¹ if the product of another path (Ru(tmm)(CO)₃ → RuC₇H₆O₃*, with new covalent bonds), which can fall back, is used up at once. On SiO₂ the precursor is taken up by reacting (O–H* + Ru(tmm)(CO)₃ → O–Ru(CO)₃(tmm·H)*), at about 10^-4 s⁻¹. Its calculated uptake is at least tenfold faster on TiN(100) by all 3 methods."}}, "run_times": {"about": "Measured hours of all the calculations that this pair draws on, most of which other records share. A card is a GPU.", "programs": ["dft", "dft", "PET-MAD-S 1.6.0", "dft-python", "simple-dftd3 1.7"], "r²SCAN+rVV10": {"core_hours": 1225.31}, "rev-vdW-DF2": {"core_hours": 151.75}, "optB88-vdW": {"core_hours": 181.34}, "HSE06-D3(BJ)": {"core_hours": 11.62, "card_hours": 0.05}, "ωB97M-V": {"core_hours": 31.44, "card_hours": 0.12}, "searches, and other runs": {"core_hours": 524.64, "card_hours": 0.27}}}